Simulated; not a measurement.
{"formula": "CaAlGe", "space_group": "P-6m2", "property": "orbital make-up of the electronic states", "method": {"name": "r²SCAN, with Löwdin's projections of the states", "program": "our DFT code", "known_error": "In our tests on 61 crystals, our DFT code and VASP agreed within 0.05 eV on a centre and 1 point on a share nine times in ten, but another choice of orbitals often changes a share by 10 to 60% of itself, and typically moves a centre by 0.1 eV, or by 0.3 for an early metal's d and 0.7 for a metal's p."}, "notes": ["Our DFT code projects the states on free atoms' orbitals, made orthogonal by Löwdin's method, and our own script averages over energy, so counts and shares are approximate.", "A shell's centre is the mean energy of the middle 80% of its filled states, over all its element's atoms, and its marks are the means around their 10% and 90% points. Its count includes its share of the bonds, so a formally empty shell has one too.", "Energies are from the Fermi level, and states are counted down to −17 eV. A shell may have gaps between its marks, so its centre is a mean and needn't be a level. Weight in a distant band can pull a mark far out, and the centre too.", "Densities of states are of both spins, and are converged to about 5%, except beside narrow peaks and in dips. Those at the Fermi level are averaged over about 0.1 eV, so beside a steep edge they take in its tail.", "The rest of the states lies in shells that aren't named, such as most elements' outer s, or in no orbital, as between the atoms. Most metals' empty p shells aren't projected on, so their neighbours' counts and shares take in part of that weight.", "The empty d shell of Ca is projected on for the shares, and not for the counts.", "The d shell of Ca is wide enough to take in part of the neighbours' states, so its weight at the Fermi level can be too high."], "caution": "The crystal's structure or ground state is in some doubt; see the notes after the results.", "structure": {"cell": {"a": 4.231, "c": 4.417}, "sites": [["Ca", "1a", 0, 0, 0], ["Al", "1d", "1/3", "2/3", 0.5], ["Ge", "1f", "2/3", "1/3", 0.5]], "relaxed_in": "r²SCAN", "starting_structure": "a calculated one from the Alexandria database"}, "values": {"filled_shells": {"Al 3p": {"electrons_per_atom": 2.5, "centre_eV": -3.59, "lower_mark_eV": -9.7, "upper_mark_eV": -0.7}, "Ge 4s": {"electrons_per_atom": 1.3, "centre_eV": -9.59, "lower_mark_eV": -10.7, "upper_mark_eV": -5.4}, "Ge 4p": {"electrons_per_atom": 3.6, "centre_eV": -3.25, "lower_mark_eV": -6.1, "upper_mark_eV": -1.4}}, "states_at_the_fermi_level_per_eV_per_atom": 0.33, "mean_states_per_eV_per_atom_in_ranges_from_the_fermi_level": {"−1.5 to 0 eV": 0.28, "−0.3 to 0 eV": 0.31, "0 to 0.3 eV": 0.36, "0 to 1.5 eV": 0.38}, "shares_at_the_fermi_level_percent": {"Ca 3d": 45, "Al 3p": 23, "Ge 4p": 16, "Ge 4s": 4, "the rest": 12}, "states_at_the_fermi_level_per_eV_per_atom_of_its_element": {"Ca 3d": 0.44, "Al 3p": 0.23, "Ge 4s": 0.036, "Ge 4p": 0.16}}, "ground_state": {"method": "r²SCAN", "program": "our DFT code", "energy_above_hull_meV_per_atom": 42, "magnetic_order": "none"}, "notes_on_the_results": {"notes": ["Within 1.5 eV of the Fermi level the density of states, per eV and atom and averaged over about 0.1 eV, is highest (0.55) at the upper end of that range. Within 1.5 eV of the Fermi level it is lowest (0.18) at −0.85 eV.", "The remaining notes are on the crystal's structure and ground state.", "Another structure of this formula, one built by analogy with a form of CaGaGe, in space group P6_3/mmc, lies 24 meV per atom below the crystal."]}, "run_times": {"this_property": ["Our DFT code, r²SCAN single point with density of states, 2 runs (3 atoms, 800 k-points, 4,860-point k-mesh for the density of states): 27 to 30 s each on 4 vCPUs (Intel Xeon).", "Of these, the runs added for the analysis of the shells (methods run: r²SCAN) used 2.0 vCPU-minutes.", "Of these, the runs added for the analysis of the Fermi level (methods run: r²SCAN) used 1.8 vCPU-minutes.", "A calculation may also rest on runs that weren't added for it."]}}